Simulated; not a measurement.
{"material": "amorphous SiO₂/largely crystalline HfO₂ with an oxide layer of 75% Ge and 25% Al", "family": "dipole layers between amorphous silica and largely crystalline hafnia", "design": {"dopant": "Ge", "codopant": "Al", "share": 25}, "added_cations_1e14_per_cm2": {"Al": 1.81, "Ge": 5.44}, "method": "Learned potentials made this structure. NEP89 quenched the two films, and PET-MAD relaxed them, and then, with every mass set to 25 u, melted the middle of the stack at 5000 K, held it at 3200 K for 4.5 ps, cooled it to 1400 K in 9 ps and then to 100 K, and relaxed it. r²SCAN at 500 eV (PAW, Γ point, dipole correction) then relaxed it for up to 12 steps, towards 0.12 eV/Å. Atoms tagged 0 stayed where the potentials put them, and those tagged 2 moved as one body. The undoped stacks' and crystalline oxides' values were calculated beforehand in the DFT code, with the same PAW files. A threshold shift is the vacuum step of a blank, which is the same stack with a layer of HfO₂, less this stack's.", "check_against_measurements": "This method missed its check: for six elements, differences between mean shifts were 0.32 V off, where 0.25 was allowed and predicting no change gives 0.44. That supports a large change's direction, and not its size. The other quantities are unchecked. Measured with Al alone, in other stacks: +40 mV for each 10¹⁴/cm² (Suarez-Segovia et al., IEEE Electron Device Letters), and +0.12 V for 0.56 nm of its oxide (Zheng et al., IEEE Transactions on Electron Devices, 2022). No measured shift was compared for Ge.", "limits": "There is no silicon channel, gate metal or fixed charge, and the layer was put at the interface by hand. The potentials have no explicit long-range electrostatics. PET-MAD's energies favour large dipoles more than r²SCAN's do, so it probably exaggerates differences between layers. The slab's free faces can set its gap. The melt's height is fixed by an assumed volume for each oxide, which the added thickness mostly repeats.", "note": "This is one small glass. Its step scatters from glass to glass by 0.6 to 1.2 V, depending on the layer, so only the mean of many is a prediction. A state's shares are as the DFT code divides it among the atoms, and another division would give other shares.", "zero_of_the_shifts": "The blank only adds HfO₂ to HfO₂, which should shift nothing, yet its vacuum step lies 0.26 ± 0.05 V from that of the stack with no layer, for an unknown cause. So the zero of these shifts is unsure by about that much, and those from the blank were mostly more negative than the measured ones.", "threshold_shift_of_all_cells_V": {"mean": 0.017, "standard_error": 0.077, "cells": 126, "mean_from_the_stack_with_no_layer": 0.277}, "r2SCAN": {"vacuum_step_hafnia_less_silica_eV": -2.061, "slab_gap_eV": 4.071, "highest_filled_state_shares": {"Si": 0.0, "O": 0.96, "Hf": 0.02, "Ge": 0.01, "Al": 0.0}, "lowest_empty_state_shares": {"Si": 0.0, "O": 0.39, "Hf": 0.61, "Ge": 0.0, "Al": 0.0}, "threshold_shift_V": 0.813, "largest_force_left_eV_per_angstrom": 0.116, "dopants": {"Al": {"effective_coordination_number": 3.79, "oxygen_bond_angstrom": 1.774, "share_of_its_oxygens_on_Si": 0.38, "share_of_its_oxygens_on_Hf": 0.5}, "Ge": {"effective_coordination_number": 4.06, "oxygen_bond_angstrom": 1.76, "share_of_its_oxygens_on_Si": 0.45, "share_of_its_oxygens_on_Hf": 0.36}}, "Si_O_Si_bridges": 40, "oxygens_on_one_Si": 16, "O_O_bonds": 0}, "structure_from_the_learned_potentials": {"cell_angstrom": [10.5, 10.5, 29.0], "elements": "Si O O O O O O Si O Si O O Si O Si Si O O O O O O O Si O Si Si Si O Si O O Si O Si O O O Si Si O O O O O O Si Si O O O O O O Si Si O O O O O Si Si O O O O Si O Si O Si Hf O O Hf O O Hf Hf Hf O O Hf O O Hf O O O O O O Hf Hf O O Hf O O O O O O O O Hf O O Hf O O Hf Hf O O Hf O O O O O O Hf O Hf O O O Hf O O O Hf Hf Hf Hf O O O O O Hf Hf O O Ge O O O O O Ge O O Ge O Ge Al O Ge O O O Ge O Al", "tags": "11101010101011101001100101010110001111101001011000011100110100110100000121111222111222112121221211121112111222122122121122212111121221212121222211111111111111111111111", "positions_angstrom": [[8.768, 4.32, 11.534], [3.902, 0.385, 11.638], [8.81, 9.81, 15.836], [4.388, 4.452, 6.118], [4.218, 6.647, 12.968], [7.135, 4.186, 6.051], [2.198, 2.31, 11.8], [8.097, 5.47, 6.427], [7.527, 3.493, 10.872], [2.338, 1.19, 5.863], [6.422, 1.328, 9.831], [5.652, 2.505, 7.496], [5.794, 6.324, 9.073], [7.21, 6.764, 9.67], [1.467, 7.65, 11.217], [0.326, 8.301, 8.488], [6.762, 6.866, 12.44], [5.387, 7.601, 8.096], [7.51, 8.94, 7.029], [5.028, 2.659, 11.542], [3.008, 7.547, 16.148], [2.685, 3.723, 7.831], [7.8, 0.941, 7.62], [7.496, 6.101, 13.629], [9.202, 10.196, 5.474], [6.555, 2.224, 11.165], [0.176, 9.542, 5.805], [5.276, 7.098, 11.832], [9.549, 5.746, 5.726], [3.64, 1.87, 11.164], [0.058, 7.592, 11.946], [5.148, 8.707, 5.834], [6.307, 1.23, 8.267], [0.181, 9.492, 7.42], [3.814, 9.447, 12.304], [3.576, 4.214, 12.982], [1.4, 8.279, 9.684], [4.916, 6.299, 10.444], [8.699, 6.345, 9.27], [5.132, 10.328, 6.09], [10.089, 3.456, 11.875], [1.743, 5.409, 5.89], [5.978, 4.854, 8.332], [8.812, 6.968, 14.261], [0.517, 6.892, 7.697], [3.48, 1.931, 9.552], [2.897, 5.703, 12.822], [0.481, 6.482, 6.123], [0.49, 7.967, 5.338], [2.345, 2.781, 5.405], [3.814, 0.568, 5.545], [5.088, 8.683, 11.654], [2.429, 8.73, 11.925], [9.391, 7.82, 9.144], [2.765, 4.144, 6.26], [6.256, 7.944, 6.765], [9.266, 5.456, 10.501], [7.829, 1.609, 16.388], [8.501, 5.274, 8.002], [5.404, 2.605, 14.865], [6.557, 0.323, 5.428], [7.849, 10.387, 6.358], [9.086, 0.92, 15.568], [2.176, 6.158, 11.415], [1.267, 0.123, 5.233], [0.884, 2.503, 9.421], [5.297, 0.058, 7.716], [2.272, 2.344, 8.576], [1.971, 1.234, 7.446], [5.749, 4.013, 6.942], [7.004, 6.656, 6.147], [8.454, 8.967, 17.18], [9.984, 2.299, 23.332], [5.216, 6.397, 17.64], [7.311, 4.563, 19.916], [0.952, 5.712, 19.583], [7.254, 1.281, 12.26], [3.586, 4.048, 23.758], [2.144, 7.546, 22.237], [4.735, 5.796, 23.324], [1.9, 5.646, 16.017], [7.21, 0.374, 20.175], [9.997, 0.601, 19.958], [9.983, 5.798, 23.34], [5.984, 5.797, 21.74], [6.026, 0.546, 23.706], [8.45, 0.847, 18.708], [6.406, 4.055, 17.034], [8.835, 7.549, 23.767], [8.638, 9.389, 12.871], [8.838, 0.555, 23.766], [1.998, 0.493, 20.036], [8.836, 4.047, 23.762], [4.733, 9.294, 23.33], [0.67, 9.412, 19.615], [0.734, 9.292, 21.755], [1.15, 3.869, 16.344], [8.378, 4.149, 18.196], [8.101, 7.44, 16.885], [0.778, 4.05, 23.705], [8.77, 4.801, 16.311], [7.039, 7.568, 20.058], [3.798, 9.542, 13.911], [3.262, 9.295, 21.943], [9.704, 5.499, 18.875], [2.039, 9.246, 18.162], [2.373, 9.206, 15.19], [8.514, 2.299, 21.943], [0.778, 0.548, 23.705], [7.4, 7.548, 22.233], [1.688, 3.96, 20.138], [3.586, 7.546, 23.757], [9.985, 9.298, 23.342], [3.341, 7.656, 18.19], [8.513, 9.3, 21.956], [3.258, 5.797, 21.941], [5.488, 2.357, 19.644], [0.741, 2.297, 21.749], [2.036, 2.048, 18.004], [4.609, 9.277, 17.94], [0.732, 5.801, 21.753], [3.265, 2.295, 21.948], [6.027, 4.053, 23.705], [5.724, 5.851, 19.686], [3.587, 0.544, 23.761], [3.398, 0.421, 18.181], [4.657, 4.126, 19.703], [0.661, 8.982, 14.367], [8.208, 4.811, 12.988], [7.401, 0.549, 22.238], [7.208, 2.404, 18.672], [8.512, 5.8, 21.952], [6.026, 7.543, 23.701], [5.9, 9.217, 19.595], [7.398, 4.05, 22.233], [0.827, 2.2, 19.621], [4.733, 2.296, 23.337], [4.618, 0.538, 19.864], [5.987, 2.303, 21.754], [4.483, 7.538, 19.868], [0.777, 7.549, 23.715], [5.987, 9.292, 21.748], [2.148, 4.046, 22.232], [2.15, 0.545, 22.234], [1.883, 5.905, 14.047], [10.12, 0.8, 11.376], [3.9, 3.36, 14.474], [9.246, 1.358, 14.05], [4.91, 1.761, 17.61], [6.477, 5.89, 14.877], [1.61, 7.588, 20.057], [9.65, 9.24, 18.265], [0.582, 2.25, 11.124], [7.241, 9.736, 17.951], [0.318, 6.843, 16.295], [1.561, 2.126, 16.226], [2.298, 5.885, 18.103], [9.206, 6.41, 15.983], [9.9, 8.311, 13.358], [10.474, 1.284, 16.33], [5.54, 5.367, 16.261], [9.683, 2.672, 18.584], [3.953, 4.768, 15.698], [2.485, 2.392, 14.714], [8.811, 0.547, 12.55], [2.543, 0.404, 16.232], [6.145, 2.344, 16.452]]}, "structure_after_r2SCAN": {"cell_angstrom": [10.5, 10.5, 29.0], "elements": "Si O O O O O O Si O Si O O Si O Si Si O O O O O O O Si O Si Si Si O Si O O Si O Si O O O Si Si O O O O O O Si Si O O O O O O Si Si O O O O O Si Si O O O O Si O Si O Si Hf O O Hf O O Hf Hf Hf O O Hf O O Hf O O O O O O Hf Hf O O Hf O O O O O O O O Hf O O Hf O O Hf Hf O O Hf O O O O O O Hf O Hf O O O Hf O O O Hf Hf Hf Hf O O O O O Hf Hf O O Ge O O O O O Ge O O Ge O Ge Al O Ge O O O Ge O Al", "tags": "11101010101011101001100101010110001111101001011000011100110100110100000121111222111222112121221211121112111222122122121122212111121221212121222211111111111111111111111", "positions_angstrom": [[8.862, 4.429, 11.576], [4.057, 0.538, 11.614], [8.957, 10.16, 15.987], [4.388, 4.452, 6.118], [4.326, 6.864, 12.988], [7.135, 4.186, 6.051], [2.299, 2.438, 11.822], [8.097, 5.47, 6.427], [7.646, 3.563, 10.92], [2.338, 1.19, 5.863], [6.478, 1.41, 9.823], [5.652, 2.505, 7.496], [5.805, 6.33, 9.076], [7.23, 6.768, 9.649], [1.553, 7.8, 11.219], [0.326, 8.301, 8.488], [6.871, 7.006, 12.436], [5.387, 7.601, 8.096], [7.51, 8.94, 7.029], [5.106, 2.825, 11.489], [3.119, 7.926, 16.212], [2.685, 3.723, 7.831], [7.8, 0.941, 7.62], [7.627, 6.292, 13.642], [9.202, 10.196, 5.474], [6.622, 2.323, 11.147], [0.176, 9.542, 5.805], [5.386, 7.232, 11.819], [9.549, 5.746, 5.726], [3.725, 2.008, 11.143], [0.163, 7.799, 11.986], [5.148, 8.707, 5.834], [6.307, 1.23, 8.267], [0.181, 9.492, 7.42], [3.942, 9.595, 12.255], [3.694, 4.435, 13.024], [1.422, 8.325, 9.662], [4.978, 6.367, 10.484], [8.721, 6.361, 9.254], [5.132, 10.328, 6.09], [10.204, 3.597, 11.924], [1.743, 5.409, 5.89], [5.978, 4.854, 8.332], [8.939, 7.172, 14.277], [0.517, 6.892, 7.697], [3.508, 1.985, 9.54], [3.007, 5.919, 12.86], [0.481, 6.482, 6.123], [0.49, 7.967, 5.338], [2.345, 2.781, 5.405], [3.814, 0.568, 5.545], [5.212, 8.815, 11.612], [2.555, 8.9, 11.838], [9.393, 7.846, 9.14], [2.765, 4.144, 6.26], [6.256, 7.944, 6.765], [9.334, 5.535, 10.503], [7.94, 1.944, 16.523], [8.501, 5.274, 8.002], [5.538, 2.933, 14.949], [6.557, 0.323, 5.428], [7.849, 10.387, 6.358], [9.174, 1.257, 15.652], [2.252, 6.314, 11.462], [1.267, 0.123, 5.233], [0.906, 2.512, 9.455], [5.297, 0.058, 7.716], [2.272, 2.344, 8.576], [1.971, 1.234, 7.446], [5.749, 4.013, 6.942], [7.004, 6.656, 6.147], [8.598, 9.288, 17.304], [10.06, 2.701, 23.439], [5.356, 6.742, 17.699], [7.43, 4.995, 20.002], [1.077, 6.106, 19.678], [7.274, 1.365, 12.266], [3.662, 4.45, 23.866], [2.22, 7.948, 22.344], [4.81, 6.198, 23.432], [2.024, 6.001, 16.085], [7.292, 0.772, 20.273], [10.097, 0.977, 20.02], [10.058, 6.2, 23.447], [6.06, 6.199, 21.847], [6.102, 0.948, 23.813], [8.541, 1.219, 18.794], [6.531, 4.392, 17.132], [8.91, 7.951, 23.874], [8.712, 9.576, 13.012], [8.914, 0.957, 23.874], [2.088, 0.896, 20.157], [8.911, 4.449, 23.869], [4.809, 9.696, 23.437], [0.79, 9.789, 19.728], [0.81, 9.694, 21.862], [1.311, 4.22, 16.414], [8.511, 4.523, 18.298], [8.226, 7.775, 16.942], [0.853, 4.452, 23.812], [8.898, 5.128, 16.412], [7.142, 7.969, 20.178], [3.89, 9.739, 13.864], [3.338, 9.697, 22.05], [9.839, 5.878, 18.967], [2.178, 9.622, 18.301], [2.496, 9.545, 15.192], [8.589, 2.702, 22.05], [0.854, 0.95, 23.812], [7.475, 7.95, 22.34], [1.788, 4.348, 20.236], [3.662, 7.948, 23.864], [10.061, 9.7, 23.449], [3.476, 8.042, 18.238], [8.588, 9.702, 22.063], [3.334, 6.199, 22.048], [5.6, 2.726, 19.737], [0.816, 2.699, 21.856], [2.116, 2.376, 18.08], [4.747, 9.662, 18.021], [0.808, 6.203, 21.86], [3.34, 2.697, 22.055], [6.103, 4.455, 23.812], [5.823, 6.227, 19.78], [3.662, 0.946, 23.868], [3.51, 0.787, 18.264], [4.776, 4.5, 19.817], [0.789, 9.241, 14.382], [8.313, 4.977, 13.018], [7.476, 0.952, 22.346], [7.349, 2.799, 18.828], [8.587, 6.202, 22.059], [6.102, 7.945, 23.808], [6.006, 9.6, 19.695], [7.473, 4.452, 22.34], [0.929, 2.59, 19.708], [4.809, 2.699, 23.444], [4.696, 0.924, 19.965], [6.063, 2.705, 21.862], [4.591, 7.91, 19.936], [0.852, 7.951, 23.822], [6.063, 9.695, 21.855], [2.224, 4.448, 22.339], [2.225, 0.948, 22.341], [2.031, 6.167, 14.11], [10.205, 0.931, 11.524], [4.032, 3.677, 14.553], [9.211, 1.628, 14.112], [5.04, 2.13, 17.71], [6.628, 6.142, 14.921], [1.709, 7.975, 20.192], [9.796, 9.516, 18.39], [0.666, 2.36, 11.18], [7.384, 10.056, 18.082], [0.421, 7.17, 16.314], [1.676, 2.471, 16.291], [2.4, 6.291, 18.182], [9.306, 6.731, 16.023], [10.034, 8.539, 13.391], [10.581, 1.674, 16.335], [5.679, 5.694, 16.324], [9.804, 3.042, 18.651], [4.085, 5.105, 15.766], [2.623, 2.707, 14.796], [8.847, 0.726, 12.647], [2.655, 0.716, 16.297], [6.268, 2.694, 16.538]]}, "run_times": ["melt and quench of 2 cells with the learned potential PET-MAD, 64 runs (167 atoms): 1,915 to 5,042 s each on 4 vCPUs (AMD EPYC, Intel Xeon).", "r²SCAN relaxation, 128 runs (167 atoms): 102 to 1,306 s each on 16 vCPUs (AMD EPYC, Intel Xeon).", "HSE06 single point, 4 runs (167 atoms): 376 to 426 s each on 16 vCPUs (AMD EPYC)."]}